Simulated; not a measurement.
{"material": "amorphous Si₉₄B₆ oxynitride with 76% N", "family": "silicate glasses and oxynitrides", "design": {"base": "Si", "second": "B", "second_percent": 6, "third": null, "third_percent": 0, "fourth": null, "fourth_percent": 0, "nitrogen": 76}, "nominal_atomic_percent": {"B": 2.47, "N": 44.69, "O": 14.11, "Si": 38.72}, "method": "One cell of this glass, which learned potentials quenched from the melt and DFT then relaxed. One cell's values scatter about the glass's. Springs kept the hot anions from pairing. So fast a quench leaves more disorder than a real glass has, and the composition may really crystallise or unmix. VASP then calculated the cells in r²SCAN+rVV10 at one k-point, without spin. A cell counts as relaxed if no force is over 0.15 eV/Å. A learned potential proposes how the ions follow a strain or a field, and directions in which it slides are pinned. That can leave one cell's modulus a fifth too high. The moduli are Voigt's averages, an upper bound. Neighbours are counted within 1.32 times the cation's usual distance to its three nearest anions, and their means are over the cations. The mean bond length averages each kind of bond's median. The formation energy is from the elements' crystals and molecules, whose runs had their own cutoff and k-meshes, with no correction. The electrons' responses are plain r²SCAN's. The spectrum is of independent electrons on a finer mesh, with the empty bands raised by HSE06's shift. Tauc's line is fitted where α is 30,000 to 200,000 per cm, and no gap is given where it ends well below the cells' lowest transitions. The index is at 633 nm, from ε∞ in a finite field, with that spectrum's dispersion.", "check_against_measurements": {"summary": "Against measurements on dense films and bulk glasses of oxides and oxynitrides, this method's mean error, and its root-mean-square error in a change, were: density 1% low and 5% (45 cases); Young's modulus 18% low and 21% (29 cases); index 1% high and 3% (34 cases); dielectric constant κ 3% low and 37% (76 cases); Tauc gap 13% low and 23% (31 cases, and 1 with no value). Over amorphous materials of all sorts, they were 1% high and 2% for 50 bond lengths, and 1% high and 13% for 53 coordination numbers. No formation energy or thermal conductivity was compared.", "properties": {"density": {"bar": "met", "least_change_taken_as_resolved": "12%"}, "Young's modulus": {"bar": "missed, with an error in a change of 21% (23% among films), against a bar of 11% and 64% for predicting no change", "least_change_taken_as_resolved": "26%"}, "refractive index": {"bar": "missed, with an error in a change of 4.1% among films, against a bar of 3.5% and 19% for predicting no change", "least_change_taken_as_resolved": "7%"}, "dielectric constant κ": {"bar": "missed, with an error in a change of 37% (45% among films), against a bar of 15% and 90% for predicting no change", "least_change_taken_as_resolved": "45%"}, "Tauc gap": {"bar": "missed, with an error in a change of 23%, against a bar of 9% and 39% for predicting no change", "least_change_taken_as_resolved": "26%"}, "mean bond length": {"bar": "missed, with an error in a change of 2.7% among films, against a bar of 2% and 22% for predicting no change", "least_change_taken_as_resolved": "4%"}, "mean coordination number": {"bar": "missed, with an error in a change of 13% (15% among films), against a bar of 10% and 69% for predicting no change", "least_change_taken_as_resolved": "17%"}}}, "caution": "Some of these results are doubtful; see the notes after them.", "atoms_in_the_cell": {"B": 2, "N": 46, "O": 14, "Si": 40}, "density_g_per_cm3": 2.835, "youngs_modulus_gpa": 192.357, "mean_coordination": 3.905, "mean_bond_length_angstrom": 1.709, "formation_energy_ev_per_atom": -1.415, "static_dielectric_constant": 7.87, "refractive_index": 1.916, "tauc_gap_ev": 4.381, "bulk_modulus_gpa": 117.468, "shear_modulus_gpa": 78.38, "electronic_dielectric_constant": 3.571, "hse06_gap_between_levels_at_gamma_ev": 3.369, "failures": [], "structure_from_the_learned_potential": {"cubic_cell_side_angstrom": 10.557, "positions_angstrom": {"B": [[6.673, 8.205, 4.046], [0.227, 0.427, 2.219]], "N": [[4.572, 6.25, 9.107], [2.746, 2.816, 1.637], [4.505, 3.807, 7.818], [9.488, 0.567, 1.994], [8.143, 9.12, 3.802], [2.767, 4.095, 9.822], [0.047, 9.985, 4.801], [8.297, 2.71, 0.406], [6.885, 4.751, 1.733], [0.168, 0.483, 7.535], [4.276, 9.133, 9.575], [3.592, 7.972, 2.241], [1.575, 1.237, 5.145], [4.305, 2.125, 5.723], [6.236, 8.775, 7.72], [9.318, 1.967, 5.675], [4.228, 7.256, 6.195], [2.765, 6.909, 0.091], [1.625, 5.634, 2.42], [1.509, 0.31, 2.558], [0.673, 2.197, 9.867], [8.464, 8.527, 1.431], [2.159, 5.54, 7.896], [0.179, 4.489, 4.649], [5.238, 0.958, 8.181], [8.295, 4.756, 4.985], [4.142, 0.319, 2.784], [6.83, 7.989, 5.476], [0.037, 7.218, 0.648], [6.882, 6.935, 3.165], [0.226, 4.169, 0.727], [2.875, 9.178, 4.534], [5.106, 2.796, 3.075], [2.832, 3.774, 4.6], [9.402, 4.248, 8.767], [8.716, 3.107, 3.106], [4.339, 5.327, 1.961], [9.614, 7.285, 4.396], [8.912, 9.19, 6.69], [8.262, 6.896, 9.566], [6.81, 2.903, 6.671], [6.544, 5.751, 7.16], [9.23, 5.853, 2.368], [6.776, 4.538, 9.468], [7.079, 0.803, 2.281], [1.947, 2.683, 7.317]], "O": [[10.229, 6.185, 6.754], [1.59, 7.986, 6.533], [2.478, 0.41, 8.599], [2.173, 6.385, 4.761], [3.288, 0.694, 0.387], [5.647, 9.11, 3.646], [0.81, 7.576, 8.795], [7.019, 0.33, 5.869], [5.734, 7.274, 0.697], [5.586, 4.565, 4.929], [9.393, 9.386, 9.529], [1.654, 9.352, 10.512], [8.249, 0.828, 8.045], [5.35, 2.996, 0.535]], "Si": [[1.047, 6.75, 7.43], [1.646, 10.293, 4.3], [2.975, 5.737, 9.405], [5.921, 6.184, 1.929], [4.518, 3.404, 4.581], [6.837, 4.515, 5.977], [4.336, 3.595, 1.705], [5.547, 1.195, 2.816], [5.767, 7.328, 6.627], [8.566, 7.419, 2.882], [2.915, 10.136, 9.886], [9.39, 8.838, 5.051], [8.412, 1.94, 1.917], [4.53, 7.547, 10.219], [8.237, 5.381, 9.033], [6.838, 3.695, 0.342], [9.423, 3.346, 4.662], [2.835, 7.694, 5.513], [9.087, 7.975, 10.453], [1.255, 1.47, 8.393], [4.075, 9.14, 3.269], [3.025, 6.485, 1.901], [5.198, 2.302, 7.209], [9.766, 5.834, 5.242], [5.557, 5.043, 8.425], [0.066, 0.817, 5.858], [9.364, 10.135, 8.078], [8.181, 9.94, 2.32], [2.595, 2.424, 5.72], [1.289, 7.806, 10.308], [1.738, 5.004, 4.069], [2.791, 3.923, 8.062], [5.282, 9.934, 8.421], [2.898, 1.106, 1.871], [0.126, 5.7, 1.514], [7.215, 9.332, 6.425], [7.856, 1.561, 6.613], [9.794, 3.332, 10.073], [8.107, 4.731, 2.914], [1.662, 3.312, 0.298]]}}, "structure_relaxed_by_dft": {"cubic_cell_side_angstrom": 10.565, "positions_angstrom": {"B": [[6.663, 8.195, 4.04], [0.238, 0.433, 2.2]], "N": [[4.576, 6.252, 9.149], [2.758, 2.823, 1.643], [4.502, 3.808, 7.84], [9.501, 0.577, 2.003], [8.157, 9.102, 3.799], [2.748, 4.108, 9.836], [0.041, 10.004, 4.784], [8.298, 2.703, 0.411], [6.896, 4.755, 1.694], [0.159, 0.48, 7.534], [4.286, 9.142, 9.609], [3.606, 7.994, 2.191], [1.581, 1.233, 5.155], [4.317, 2.122, 5.73], [6.247, 8.802, 7.73], [9.327, 1.986, 5.687], [4.172, 7.375, 6.336], [2.759, 6.913, 0.098], [1.621, 5.64, 2.417], [1.515, 0.318, 2.555], [0.682, 2.187, 9.884], [8.5, 8.527, 1.428], [2.158, 5.547, 7.905], [0.188, 4.512, 4.659], [5.233, 0.956, 8.191], [8.315, 4.762, 5.044], [4.14, 0.317, 2.785], [6.776, 8.019, 5.474], [0.031, 7.191, 0.6], [6.891, 6.91, 3.171], [0.219, 4.146, 0.757], [2.869, 9.174, 4.51], [5.11, 2.783, 3.07], [2.832, 3.761, 4.599], [9.436, 4.246, 8.804], [8.709, 3.126, 3.124], [4.343, 5.334, 1.96], [9.625, 7.275, 4.42], [8.907, 9.21, 6.673], [8.274, 6.913, 9.527], [6.812, 2.917, 6.688], [6.485, 5.776, 7.14], [9.241, 5.868, 2.363], [6.795, 4.532, 9.449], [7.095, 0.792, 2.281], [1.96, 2.662, 7.333]], "O": [[10.218, 6.159, 6.807], [1.49, 7.949, 6.433], [2.455, 0.363, 8.614], [2.299, 6.371, 4.718], [3.301, 0.709, 0.387], [5.655, 9.108, 3.598], [0.899, 7.649, 8.773], [7.024, 0.347, 5.849], [5.766, 7.284, 0.702], [5.599, 4.557, 4.916], [9.398, 9.39, 9.523], [1.666, 9.357, 0.011], [8.245, 0.822, 8.042], [5.347, 3.0, 0.519]], "Si": [[1.043, 6.749, 7.436], [1.643, 10.306, 4.293], [2.972, 5.747, 9.419], [5.929, 6.179, 1.921], [4.524, 3.394, 4.574], [6.832, 4.53, 5.992], [4.348, 3.596, 1.703], [5.561, 1.177, 2.831], [5.746, 7.36, 6.656], [8.582, 7.424, 2.894], [2.92, 10.139, 9.917], [9.409, 8.84, 5.05], [8.419, 1.947, 1.932], [4.528, 7.552, 10.261], [8.271, 5.373, 9.077], [6.841, 3.683, 0.319], [9.426, 3.371, 4.678], [2.826, 7.714, 5.519], [9.091, 7.976, 10.446], [1.253, 1.45, 8.404], [4.074, 9.149, 3.249], [3.023, 6.494, 1.908], [5.199, 2.31, 7.225], [9.772, 5.833, 5.282], [5.554, 5.058, 8.432], [0.059, 0.823, 5.857], [9.365, 10.139, 8.07], [8.202, 9.941, 2.321], [2.606, 2.416, 5.729], [1.295, 7.818, 10.318], [1.752, 5.007, 4.065], [2.782, 3.918, 8.077], [5.278, 9.938, 8.439], [2.91, 1.118, 1.876], [0.125, 5.698, 1.508], [7.207, 9.357, 6.414], [7.86, 1.574, 6.615], [9.808, 3.31, 10.106], [8.105, 4.752, 2.883], [1.666, 3.311, 0.314]]}}, "notes_on_the_results": {"known_limit": "Over the 6 cells of amorphous Si₉₄B₆ oxynitride with 76% N, 3 of the 15 B atoms have only two neighbours. The learned potential's fast quench often leaves such atoms, so boron's coordination here, and the properties that depend on it, needn't be a real glass's."}, "run_times": ["melt and quench on the learned potential PET-MAD-S 1.6 (with VASP's single points, to correct its pressure), 6 runs (97 to 102 atoms): 3,613 to 8,077 s each on 4 vCPUs (AMD EPYC, Intel Xeon).", "r²SCAN+rVV10 relaxation in VASP, 6 runs (97 to 102 atoms): 187 to 370 s each on 16 vCPUs (AMD EPYC).", "r²SCAN response to a field in VASP, 4 runs (97 to 102 atoms): 851 to 1,135 s each on 16 vCPUs (AMD EPYC).", "r²SCAN+rVV10 force constants in VASP, 4 runs (97 to 102 atoms): 332 to 491 s each on 16 vCPUs (AMD EPYC, Intel Xeon).", "r²SCAN+rVV10 elastic constants in VASP, 6 runs (97 to 102 atoms): 403 to 699 s each on 16 vCPUs (AMD EPYC, Intel Xeon).", "HSE06 levels in VASP, 4 runs (97 to 102 atoms): 95 to 148 s each on 16 vCPUs (AMD EPYC).", "r²SCAN optical spectrum in VASP, 4 runs (97 to 102 atoms): 318 to 503 s each on 16 vCPUs (AMD EPYC)."]}